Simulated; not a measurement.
{"formula": "Pd9Bi2Te", "space_group": "P4/mmm", "property": "optical response and colour of a metal", "method": {"name": "r²SCAN", "program": "dft", "known_error": "In our tests on 21 metals, its reflectance near 633 nm missed the measured one by 4 percentage points in the median, but by 19 to 28 in copper, TiN and AuAl₂, and in an earlier test by 38 in VN."}, "notes": ["The spectrum is that of independent particles, without local fields or spin–orbit coupling. The free electrons' damping isn't calculated, but taken as 0.1 eV. The transitions between bands are smeared by 0.1 eV, and their lifetimes, which would smooth peaks and dips, are left out.", "A reflectance is a flat surface's at normal incidence, and the colour is that of its mirror reflection in daylight. They and ε are means over polarisations. The film is free-standing and has that mean ε, and the sunlight is AM1.5G. The sphere is far smaller than the wavelength, and a value for a range is a mean over photon energy.", "The lowest plasmon is taken as the first energy at which ε₁ rises through zero with an ε₂ under 2, or under 5 if that zero is sharp. The strongest peak of energy loss can lie far higher. Over 8 eV ε₁ often grazes zero, so the plasmon can be many eV wide, and another zero could have counted. Its energy hasn't been tested against measurement."], "values": {"unscreened_plasma_energy_of_free_electrons_eV": 3.52, "polarisation_of_plasmon_and_onset": "none, as they are those of the mean ε", "lowest_plasmon_eV": 13.47, "interband_onset_eV": null, "reflectance_percent": {"450 nm": 60, "550 nm": 64, "633 nm": 64, "650 nm": 64}, "permittivity_at_633_nm": {"ε1": -4.7, "ε2": 34}, "interband_ε2": {"0.5 eV": 66, "0.75 eV": 34, "1 eV": 24, "1.25 eV": 20, "1.5 eV": 28, "2 eV": 32, "3 eV": 12, "5 eV": 7.2}, "plasmonic_quality_−ε1/ε2_at_633_nm": 0.14, "colour_CIELAB": {"L*": 84, "a*": -1, "b*": 3, "C*": 3}, "sunlight_absorbed_by_an_opaque_piece_percent": 39, "daylight_through_a_10_nm_film_percent": 16, "width_of_hyperbolic_range_eV": 0.0, "absorption_of_a_small_sphere_in_water_um2_per_um3": {"400 to 700 nm": 14, "700 to 1350 nm": 4.3}, "mean_interband_ε2_from_800_to_2500_nm": 31}, "structure": {"cell": {"a": 4.075, "c": 12.384}, "sites": [["Pd", "1a", 0, 0, 0], ["Pd", "2e", 0, 0.5, 0.5], ["Pd", "2g", 0, 0, 0.3358], ["Pd", "4i", 0, 0.5, 0.1672], ["Bi", "2h", 0.5, 0.5, 0.3299], ["Te", "1c", 0.5, 0.5, 0]], "relaxed_in": "r²SCAN", "starting_structure": "a calculated one from the Alexandria database"}, "ground_state": {"method": "r²SCAN", "program": "dft", "energy_above_hull_meV_per_atom": 65, "magnetic_order": "none"}, "notes_on_the_results": {"notes": ["The free electrons' plasma energy is 3.52 eV (3.5 across c and 3.6 along c). The mean ε₁ first rises through zero at 1.09 eV, but with an ε₂ of 23 that is too damped to count as a plasmon. The lowest zero that is sharp, or has little loss, is the plasmon at 13.47 eV.", "Up to 8 eV, the mean ε₂ of the transitions between bands has a local peak of 40 at 1.8 eV. It is already over 1 at 0.3 eV, the lowest energy that is looked at, so no onset is given. A clear window, in which it stays under 1 just above the plasmon, is looked for only where the plasmon lies under 5 eV.", "The absorption of a small sphere of it in water has no strong, clear peak between 0.5 and 5 eV, but rises to 61 μm² per μm³ by 5 eV. The sphere's plasmon needs ε₁ near −3.5 and a small ε₂.", "From 4.73 eV to 5.00 eV, ε₁ is negative for one polarisation and positive for another, and that is the widest of several such stretches. But to count as hyperbolic it has to be larger in size than ε₂ in both, and no such range is 0.05 eV wide. Within that stretch it comes nearest at 4.84 eV, where ε is −0.37 + 7.1i across c and 0.13 + 6.8i along c."]}, "run_times": {"this_property": ["r²SCAN single point with independent-particle optics (12 atoms, 288 k-points, 214 bands, k·p interpolation between the k-points): 5.6 min on 4 vCPUs (Intel Xeon)."]}}